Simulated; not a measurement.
{"formula": "Rh3Zn2Al", "space_group": "Cmmm", "property": "plasma frequency and Fermi velocity", "method": {"name": "r²SCAN", "program": "The DFT code and BoltzTraP2 26.3.1", "known_error": "In our tests on 28 metals, its plasma frequencies missed the measured ones by 13% in the median and were mostly too high, most of all in the magnets Fe and FeSn, at 1.7 and 2.6 times the measured."}, "notes": ["BoltzTraP2 interpolated the bands from 10958 irreducible k-points. The sums over the Fermi surface are at 300 K, without spin–orbit coupling. The plasma frequency is Drude's, unscreened. All electrons are taken to have one mean free path λ, which isn't calculated. Correlations that make electrons heavier are left out."], "values": {"plasma_frequency_eV": 6.08, "rms_fermi_velocity_1e5_m_per_s": 7.59, "resistivity_times_mean_free_path_1e-16_ohm_m2": 10.4, "lowest_plasma_frequency_eV": 5.95, "highest_plasma_frequency_eV": 6.34, "resistivity_times_mean_free_path_along_best_axis_1e-16_ohm_m2": 9.77, "resistivity_times_mean_free_path_along_worst_axis_1e-16_ohm_m2": 10.8}, "structure": {"cell": {"a": 4.212, "b": 12.633, "c": 5.969}, "sites": [["Rh", "4k", 0, 0, 0.2523], ["Rh", "8n", 0, 0.332, 0.2543], ["Zn", "2b", 0.5, 0, 0], ["Zn", "2c", 0.5, 0, 0.5], ["Zn", "4i", 0, 0.1666, 0], ["Al", "4j", 0, 0.1656, 0.5]], "relaxed_in": "r²SCAN", "starting_structure": "a calculated one from the Alexandria database"}, "ground_state": {"method": "r²SCAN", "program": "dft", "energy_above_hull_meV_per_atom": 0, "magnetic_order": "none"}, "notes_on_the_results": {"notes": ["The plasma frequency is 6.34 eV along a, 5.95 along c and 5.95 along b, with a root mean square of 6.08. On their own k-mesh, these sums have 0.33 states per eV and atom at the Fermi level.", "The resistivity times λ is 9.77 × 10⁻¹⁶ Ω m² along a, 10.8 along b and 10.8 along c, with a harmonic mean of 10.4."]}, "run_times": {"this_property": ["r²SCAN single point with band energies, 23 runs (12 atoms, 320 k-points): from 9 s (bands at 99 k-points) to 35 s (bands at 1,217 k-points) on 16 vCPUs (AMD EPYC), summing to 9.2 min.", "BoltzTraP2, band interpolation and Boltzmann transport, 4 runs (12 atoms, 6 bands): from 11 s (228 irreducible k-points) to 27 s (1,530 irreducible k-points) on 4 vCPUs (AMD EPYC), summing to 64 s.", "BoltzTraP2, band interpolation and Boltzmann transport, 2 runs (12 atoms, 6 bands): 80 s (4,048 irreducible k-points) and 6.9 min (10,958 irreducible k-points) on 32 vCPUs.", "Together these used 6.9 vCPU-hours."]}}